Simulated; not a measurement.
{"formula": "BaPdPtSn2", "space_group": "P4/nmm", "property": "surface energy and work function", "of": {"face": "(1 0 1)", "terminations": ["2 Ba, with PdSn at 1.09 Å beneath it as cut", "PdSn, with PtSn at 0.53 Å beneath it as cut"]}, "method": {"name": "r²SCAN on a slab", "program": "dft", "known_error": "In our r²SCAN tests, work functions were 0.2 eV too low on average and up to 0.7 (37 faces of 16 crystals), and five elements' mean surface energies within 21% of measurement; compounds' are untested."}, "notes": ["The surface stress is rough: in our test on one face of a metal, it went from 0.8 to 1.9 N/m with the mesh and the thickness.", "The slab's two sides differ, so its energy and stress are their means, and any pair of numbers is in the order of the terminations.", "The slab is bare and stoichiometric. A learned potential (PET-OMat) chose its cut and starting positions, from which r²SCAN relaxed it, with its middle held. A reconstruction may have been missed, and no other thickness was tried.", "The values leave out spin–orbit coupling."], "caution": "Some of these results are doubtful; see the notes after them.", "structure": {"origin_choice": 2, "cell": {"a": 4.802, "c": 10.542}, "sites": [["Ba", "2c", 0.25, 0.25, 0.2467], ["Pd", "2a", 0.75, 0.25, 0], ["Pt", "2c", 0.25, 0.25, 0.6249], ["Sn", "2b", 0.75, 0.25, 0.5], ["Sn", "2c", 0.25, 0.25, 0.8823]], "relaxed_in": "r²SCAN", "starting_structure": "a guess, made by putting other elements into another crystal's structure, and relaxing or resizing it with learned potentials", "slab": {"atoms": 30, "thickness_A": 13.1, "surface_cell": {"a": 4.8, "b": 11.58, "gamma": 90.0}}}, "values": {"mean_surface_energy_J_per_m2": 0.91, "work_function_eV": [1.88, 4.55], "mean_tensile_surface_stress_averaged_over_directions_N_per_m": 0.7, "outer_atoms_move_out_from_slab_middle_A": [{"Ba": -0.18}, {"Pd": -0.45, "Sn": -0.07}]}, "ground_state": {"method": "r²SCAN", "program": "dft", "energy_above_hull_meV_per_atom": 0, "magnetic_order": "none"}, "notes_on_the_results": {"notes": ["The cut breaks 16.2 Ba–Sn (3.59 to 3.84 Å), 7.2 Ba–Pd (3.54 Å), 7.2 Ba–Pt (3.66 Å), 3.6 Pd–Sn (2.70 Å) and 3.6 Pt–Sn (2.74 Å) bonds per nm², for the two new faces together.", "Another cut of this face, which the learned potential puts about as low or lower, wasn't calculated to the end or failed a check."]}, "run_times": {"this_property": ["The learned potential PET-OMat, first guess at the structure, which DFT may not use (10 atoms): 8 s on 4 vCPUs (Intel Xeon).", "The learned potential PET-OMat, screening and relaxations of candidate slabs, 3 runs (at most 112 atoms): from 51 s (1 face) to 6.0 min (13 faces) on 16 vCPUs (AMD EPYC), summing to 8.2 min.", "r²SCAN relaxation in a fixed cell, 6 runs (cell with vacuum): from 49 s (30 atoms, 32 k-points, 5 steps) to 2.4 min (30 atoms, 32 k-points, 8 steps) on 16 vCPUs, summing to 8.8 min.", "r²SCAN single point, 10 runs: from 23 s (10 atoms, 1,008 k-points) to 1.9 min (30 atoms, 60 k-points, cell with vacuum) on 16 vCPUs (Intel Xeon), summing to 10 min.", "Together these used 7.2 vCPU-hours.", "These runs were for 6 cuts of its faces together."]}}